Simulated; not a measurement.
{"formula": "Ge2SiAs3", "space_group": "C2/m", "property": "point defect", "of": {"defect": "Sn on As's site", "site": ["As", "4i", 0.3428, 0, 0.9547]}, "method": {"name": "HSE06 supercell at one k-point, with the atoms held where r²SCAN+rVV10 left them after a search in PBEsol, and corrected for its size", "program": "VASP 6.6.1, with our DFT code for the band gap and the permittivities, and pydefect 0.10.1 for the correction"}, "notes": ["Only the nearest neighbours are listed, so longer bonds may be left out.", "A shallow level's depth isn't the hybrid's own, since the model takes its mass and permittivity from the study in r²SCAN."], "caution": "The crystal's structure or ground state is in some doubt; see the notes after the results.", "structure": {"cell": {"a": 16.115, "b": 3.741, "c": 9.607, "beta": 104.11}, "sites": [["Ge", "4i", 0.0685, 0, 0.0895], ["Ge", "4i", 0.2598, 0, 0.7049], ["Si", "4i", 0.371, 0, 0.5799], ["As", "4i", 0.0385, 0, 0.3313], ["As", "4i", 0.3406, 0, 0.3256], ["As", "4i", 0.3428, 0, 0.9547]], "relaxed_in": "r²SCAN+rVV10", "starting_structure": "a calculated one, made by putting other elements into a structure from the Materials Project or the Crystallography Open Database and relaxing it with the learned potential PET-OMat"}, "values": {"host_band_gap_eV": 1.1, "stable_charges": [0, -1], "transition_levels": [{"charges": "0/-1", "above_valence_band_eV": 0.04, "below_conduction_band_eV": 1.06, "kind": "shallow acceptor"}]}, "ground_state": {"method": "r²SCAN+rVV10", "program": "our DFT code", "energy_above_hull_meV_per_atom": 4, "magnetic_order": "none"}, "notes_on_the_results": {"notes": ["Charges from +1 to −1 were calculated, in a supercell of 48 atoms whose images lie 9.8 Å apart. There, at one mean-value k-point, away from Γ, VASP relaxed ten defect structures with PBEsol, and then, with r²SCAN+rVV10, the best at each charge that the defect held. A relaxation stops, often at its first step in the second functional, once it is predicted to gain under 4 meV more in the first or 8 meV in the second, and that gain is counted. One that runs out of steps may have up to 50 meV left. The size correction (after Kumagai and Oba) uses a static permittivity of 10.0 to 13.4 by axis. Of three sites it is on the one that is lowest at a charge of −1, by 0.13 and 0.15 eV in PBEsol. Its other charges were started only there, and on another site its levels may differ.", "VASP then ran HSE06 on two of the defect's structures and on the perfect cell, with the atoms held. Those are the states that were stable in r²SCAN or might become so, and the hybrid hasn't tested any other charge. The valence-band top is the perfect cell's highest level, moved by r²SCAN's step from its k-point to the true top, and the gap of 1.1 eV is HSE06's by our DFT code.", "As the Fermi level rises through the gap, the defect's charge goes from 0 to −1. (0/−1) is shallow: no deeper state of its hole was found, and a hydrogen-like model with a calculated band mass of 0.41 free-electron masses binds it by roughly 0.038 eV. No positive state was found to be stable in the gap.", "Counting from the valence-band top, the study from r²SCAN+rVV10's energies, in the same gap, has (0/−1) shallow, about 0.038 eV from the valence-band top by a hydrogen-like model.", "At a charge of −1, it has 3 Ge at 2.65 Å, where As had 3 Ge at 2.45 Å, and lies 0.4 Å off the site.", "The remaining notes are on the crystal's structure and ground state.", "At its size, the gap in r²SCAN+rVV10 is typically 20 to 40% too narrow, by our tests, and can be under half the real one."], "on_the_method": {"known_error": "Only two deep acceptors' levels were checked, which were 0.06 and 0.13 eV deeper than measured."}}, "run_times": {"this_property": ["Our DFT code, r²SCAN single point, 2 runs (12 atoms): 9 s (36 k-points) and 20 s (144 k-points) on 4 vCPUs (AMD EPYC).", "Our DFT code, r²SCAN single point with band energies (12 atoms, 96 k-points, bands at 140 k-points): 13 s on 16 vCPUs (AMD EPYC).", "Our DFT code, r²SCAN single point with band energies, 2 runs (12 atoms, 96 k-points): 17 s (bands at 14 k-points) and 18 s (bands at 15 k-points) on 4 vCPUs (AMD EPYC).", "Our DFT code, HSE06 single point with band energies (12 atoms, 60 k-points, bands at 6 k-points): 4.5 min on 16 vCPUs (Intel Xeon).", "Our DFT code, r²SCAN single point with band energies (12 atoms, 81 k-points, bands at 4 k-points): 16 s on 4 vCPUs (Intel Xeon).", "Our DFT code, r²SCAN DFPT Γ-point phonons, permittivity and Born charges with their ground state (12 atoms, 96 k-points, 432-point k-mesh for the density and further k-points of its own for the field's response): 5.2 min on 16 vCPUs (Intel Xeon).", "pydefect, finite-size charge corrections, 11 runs: 1 to 3 s each on 4 vCPUs (AMD EPYC), summing to 24 s.", "Its runs, timed or not, include those on the perfect crystal, and the semilocal search for the defect's structures."]}}